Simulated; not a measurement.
{"formula": "GeTe", "space_group": "Pmmn", "property": "spin–orbit splittings at the band edges", "method": {"name": "r²SCAN with spin–orbit coupling", "program": "dft", "known_error": "In our tests on 11 semiconductors with no atom heavier than tellurium, r²SCAN's split-off energies were typically 5% under the measured ones (in Carrier and Wei, arXiv:cond-mat/0403409), while its gaps are usually too narrow, and its spin splittings have had only one test against measurement (Sakano et al., arXiv:1205.3005)."}, "notes": ["The bands, and so the gap, were made self-consistent with spin–orbit coupling, with no atom moved.", "The crystal has an inversion, which with time reversal keeps every level twofold, so no band's spins are split.", "Coordinates of k are in the reciprocal axes of the conventional cell."], "caution": "The crystal's structure or ground state is in some doubt; see the notes after the results.", "structure": {"origin_choice": 2, "cell": {"a": 4.188, "b": 5.954, "c": 4.285}, "sites": [["Ge", "2a", 0.25, 0.25, 0.1928], ["Te", "2b", 0.25, 0.75, 0.2515]], "relaxed_in": "r²SCAN+rVV10", "starting_structure": "a calculated one from the Alexandria database"}, "values": {"r²SCAN_gap_without_the_coupling_eV": 0.23, "r²SCAN_gap_with_the_coupling_eV": 0.2, "valence_top_at": "near k = (0, 0.41, 0.5)", "conduction_bottom_at": "near k = (0.03, 0.44, 0.5)", "valence_spin_splitting_meV": 0, "valence_spin_splitting_coefficient_α_eV_Å": 0, "conduction_spin_splitting_meV": 0, "conduction_spin_splitting_coefficient_α_eV_Å": 0}, "measured": ["Measured on GeTe (distorted rock salt, R3m): band gap 0.6 eV.", "Measured on GeTe (R3m): optical gap 0.5 eV.", "Measured on GeTe (R3m): optical gap 0.8 eV (crystalline, approximate absorption edge, probably Burstein-shifted above the true gap)."], "ground_state": {"method": "r²SCAN+rVV10", "program": "dft", "energy_above_hull_meV_per_atom": 46, "magnetic_order": "none"}, "notes_on_the_results": {"notes": ["Without the coupling, neither edge is a threefold level that lies clear of the other bands, so no split-off energy is given.", "The remaining notes are on the crystal's structure and ground state.", "The crystal lies 46 meV per atom above another structure of this formula, one from Alexandria in space group R-3m, whose strongest bonds, judged by their lengths, form layers.", "Another structure of this formula, one from the Materials Project in space group R3m, lies 21 meV per atom below the crystal.", "In r²SCAN+rVV10, a gap as narrow as this crystal's is often half the real one, or less."]}, "run_times": {"this_property": ["r²SCAN single point, 2 runs (4 atoms): 5 s (90 k-points) and 6 s (350 k-points) on 4 vCPUs (AMD EPYC).", "r²SCAN single point with band energies, 6 runs (4 atoms, 216 k-points): from 7 s (bands at 39 k-points) to 13 s (bands at 217 k-points) on 4 vCPUs (AMD EPYC), summing to 54 s.", "r²SCAN+SOC single point with band energies (4 atoms, 150 k-points, with a search for the band edges over many further k-points): 12 s on 16 vCPUs (AMD EPYC).", "Together these used 7.5 vCPU-minutes."]}}